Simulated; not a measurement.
{"material": "amorphous B₄₅Al₃₂Y₂₃ oxide", "nominal_atomic_percent": {"Al": 12.8, "B": 18.0, "O": 60.0, "Y": 9.2}, "how_its_cells_were_made": "The learned potential PET-MAD-S 1.6 cooled 6 melts of about 100 atoms (starting temperature 3600 to 4300 K) at 99 to 120 K/ps, with its pressure corrected to DFT's, to 45% of their starting temperature, and then to 300 K in a few ps. VASP, in r²SCAN+rVV10 without spin, then relaxed each glass's atoms and volume at 0 K. Springs kept the hot anions from pairing. So fast a quench leaves more disorder than a real glass has, and the composition may really crystallise or unmix.", "cell": "Number 3 of 6. One cell's values scatter about the glass's.", "atoms_in_the_cell": {"Al": 13, "B": 18, "O": 60, "Y": 9}, "structure": {"method": "A learned potential's quench, last relaxed in r²SCAN+rVV10 by our DFT code.", "cubic_cell_side_angstrom": 10.464, "positions_angstrom": {"Al": [[10.15, 4.05, 4.06], [5.64, 7.6, 7.03], [0.22, 9.48, 5.04], [5.25, 2.15, 0.81], [7.88, 8.62, 1.47], [6.04, 9.65, 3.48], [7.46, 4.01, 5.28], [10.19, 7.68, 3.07], [2.8, 6.03, 7.45], [3.64, 7.07, 3.07], [2.14, 10.2, 9.52], [2.89, 2.56, 8.95], [8.08, 0.76, 7.84]], "B": [[10.2, 9.75, 0.24], [5.38, 5.85, 4.93], [3.17, 3.29, 6.42], [5.45, 1.05, 8.87], [9.85, 1.77, 5.85], [6.65, 2.58, 3.23], [1.83, 5.11, 9.82], [8.85, 1.99, 9.97], [3.26, 9.77, 3.56], [1.51, 9.62, 6.87], [4.78, 4.44, 0.25], [0.82, 6.32, 5.33], [2.92, 1.29, 2.16], [7.7, 3.41, 0.97], [4.46, 10.25, 0.59], [1.54, 5.96, 1.72], [6.89, 9.62, 6.2], [5.36, 8.08, 1.72]], "O": [[2.43, 9.87, 7.81], [6.62, 3.02, 0.1], [2.51, 2.57, 2.2], [3.47, 4.54, 6.86], [6.13, 6.62, 5.71], [2.46, 6.15, 9.25], [9.45, 3.06, 9.34], [7.95, 9.6, 7.13], [6.43, 1.25, 7.96], [3.74, 2.71, 5.3], [5.01, 4.59, 1.59], [4.01, 7.26, 7.54], [5.06, 9.54, 1.66], [4.2, 7.29, 1.4], [10.42, 0.33, 1.06], [1.36, 5.03, 0.65], [5.48, 2.12, 2.67], [6.47, 7.74, 0.82], [8.55, 7.38, 2.54], [8.72, 2.27, 0.87], [4.06, 3.28, 10.3], [7.14, 2.38, 4.5], [7.82, 4.16, 6.98], [10.19, 9.39, 3.36], [5.59, 0.59, 10.21], [2.57, 5.69, 2.56], [9.07, 8.89, 0.22], [9.98, 0.72, 5.02], [0.69, 6.96, 1.85], [1.6, 3.95, 9.11], [10.24, 3.05, 5.52], [7.09, 9.85, 4.91], [10.33, 2.92, 2.78], [3.63, 9.5, 10.19], [5.97, 4.68, 4.43], [5.61, 9.34, 6.7], [2.49, 0.32, 3.0], [4.2, 1.36, 8.43], [5.21, 5.3, 9.76], [4.12, 6.05, 4.45], [8.08, 4.78, 0.69], [7.44, 3.37, 2.42], [2.4, 2.43, 7.18], [8.62, 0.77, 9.47], [6.64, 7.24, 8.44], [9.34, 6.02, 8.48], [2.82, 8.51, 3.51], [1.9, 9.97, 5.58], [0.63, 9.32, 9.73], [5.69, 7.85, 3.12], [0.89, 5.22, 4.54], [0.22, 9.15, 6.92], [1.26, 6.27, 6.64], [1.86, 1.43, 9.83], [0.25, 7.48, 4.8], [4.44, 10.17, 4.21], [9.32, 1.69, 7.08], [7.45, 10.05, 2.38], [3.83, 0.99, 1.15], [8.6, 4.88, 4.24]], "Y": [[9.28, 8.12, 8.48], [10.08, 4.09, 7.56], [4.63, 7.39, 9.72], [0.62, 2.75, 0.75], [7.35, 5.1, 9.0], [7.21, 5.67, 2.51], [3.83, 0.58, 6.27], [3.81, 3.93, 3.39], [9.22, 0.88, 2.86]]}}, "density": {"method": "The volume that VASP's r²SCAN+rVV10 gave after the learned potential's quench.", "known_error": "It was 4% from the measured density (root mean square) in 45 oxide glasses and dense films.", "g_per_cm3": 3.34}, "thermal_conductivity": {"method": "Calculated by the harmonic theory of Allen and Feldman, in r²SCAN+rVV10 without spin, by our plane-wave PAW DFT code. That relaxed the cell's atoms again at its volume, to 0.003 eV/Å, and found its force constants by perturbation theory, at 500 eV and Γ. They were interpolated to 4×4×4 wavevectors, with the long-ranged forces of the Born charges. A mode's diffusivity sums its couplings to the others by the heat flux, and we gave that sum's delta function a Gaussian's standard deviation of 1.5 meV, which is four spacings of the lower half of the modes. The modes have Bose–Einstein statistics, and the structure is frozen at every temperature. Anharmonicity, the long free paths of sound waves, any electrons' heat and a film's interfaces are left out.", "known_error": "It usually reads low, and it failed its check on films. For about 55 bulk oxide glasses at room temperature, it gave a median 0.8 of the measured value, and 0.65 to 1.1 for eight in ten. About a quarter of those were measured as diffusivities, which we multiplied by our own heat capacities. For 19 oxide and nitride films the median was 0.8 too, but that range was 0.5 to 1.6, and it predicted the changes between one laboratory's films no better than assuming none. In–Zn and In–Ga–Zn oxides read 0.45 to 0.75, and no oxide of Hf or Zr could be checked. Other temperatures are nearly unchecked, and the cold values can be much lower still, as Si₃N₄'s was at 100 K.", "at_300_k_w_per_m_k": 0.78, "along_x_y_and_z_at_300_k_w_per_m_k": [0.729, 0.771, 0.839], "by_temperature_w_per_m_k": {"100 K": 0.41, "150 K": 0.559, "200 K": 0.659, "250 K": 0.729, "300 K": 0.78, "400 K": 0.847, "500 K": 0.888, "600 K": 0.916}}, "dielectric_response": {"method": "Perturbation theory in r²SCAN+rVV10 by our DFT code, on a shifted 2×2×2 mesh, with the ions' part from the harmonic modes at Γ. One soft mode can dominate that part in a cell.", "known_error": "These weren't themselves checked against measurements. In 356 oxide cells both constants were a median 2% above those of a method in VASP, whose static constant erred by about 25% against measured oxides. That one was 1.6 to 1.8 times too high for five of nine films with much La or Zr, and only 0.4 to 0.6 of the four highest measured constants, those of Nb₂O₅, SrTa₂O₆, LaLuO₃ and a bismuth borate.", "electronic_dielectric_constant": 2.88, "static_dielectric_constant": 8.87, "mean_born_charges_e": {"Al": 2.81, "B": 2.18, "O": -1.81, "Y": 3.65}}, "run_times": ["r²SCAN+rVV10 relaxation, perturbation theory with a field and Allen–Feldman sums in our DFT code (100 atoms): 341 s on 16 vCPUs (AMD EPYC)."]}